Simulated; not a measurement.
{"formula": "Ca3Ge2As4", "space_group": "P2_1/c", "property": "doping limits", "method": {"name": "r²SCAN supercells of the charged native defects, at one k-point, corrected for their size, and set against HSE06's band edges", "program": "VASP 6.6.1, with our DFT code for the band edges and the permittivity, and pydefect 0.10.1 for the correction", "known_error": "Where two crystals' limits differed by 0.75 eV or more, the one with the lower value had reached the higher measured carrier density in 26 of 26 p-type pairs, mostly against three oxides, and 36 of 47 n-type ones, and in wide gaps the limits can be too hopeful by 0.7 eV or more."}, "notes": ["A limit is the Fermi level at which the first of these native defects costs nothing, and says nothing of whether a dopant dissolves or is shallow."], "values": {"host_band_gap_eV": 1.22, "p_type_limit_above_valence_band_eV": -0.49, "n_type_limit_below_conduction_band_eV": -0.14, "growth_for_these_limits": "the best for each doping"}, "structure": {"cell": {"a": 7.311, "b": 17.932, "c": 7.271, "beta": 111.66}, "sites": [["Ca", "4e", 0.2176, 0.1833, 0.0127], ["Ca", "4e", 0.2556, 0.0583, 0.5115], ["Ca", "4e", 0.2627, 0.5616, 0.5022], ["Ge", "4e", 0.2096, 0.6271, 0.0311], ["Ge", "4e", 0.3185, 0.7409, 0.9205], ["As", "4e", 0.0027, 0.5595, 0.7453], ["As", "4e", 0.03, 0.6862, 0.2238], ["As", "4e", 0.4857, 0.1954, 0.7684], ["As", "4e", 0.4946, 0.0659, 0.2526]], "relaxed_in": "r²SCAN", "starting_structure": "a measured one from the Crystallography Open Database"}, "ground_state": {"method": "r²SCAN", "program": "our DFT code", "energy_above_hull_meV_per_atom": 0, "magnetic_order": "none"}, "notes_on_the_results": {"notes": ["The limits are from vacancies of Ca, Ge and As; the vacancy of a whole Ge₂ group; interstitial Ca, Ge and As; the antisites Ca on Ge, Ca on As, Ge on Ca, Ge on As, As on Ca and As on Ge. Of the sites of As, only three were calculated. Net charges are in brackets, with any spin. The elements' usual charges are no guide here, so each is taken with its electrons paired at growing charges of both signs, up to one that is too great for it, and beyond 4 only as far as its ions' full charges lead. One that involves only Ca keeps its usual charge, though. Unpaired electrons are tried where one of those states has a level for them. A listed state needn't be the defect's stable one anywhere in the gap, and at a high charge may include carriers that the host traps beside it. A defect that rebuilds its bonds in a way that wasn't calculated may cost less, which would make a limit too hopeful. No group was calculated as an interstitial. The supercell has 108 atoms, and its images lie 12.1 Å apart. There, at one mean-value k-point, away from Γ, VASP relaxed 253 defect structures with PBEsol, and then, with r²SCAN, each defect's best at each charge that it held. A relaxation stops, often at its first step in the second functional, once it is predicted to gain under 4 meV more in the first or 8 meV in the second, and that gain is counted. One that runs out of steps may have up to 50 meV left. The size correction (after Kumagai and Oba) uses a static permittivity of 16.3 to 17.7 by axis.", "Aligned by the mean electrostatic potential, HSE06's valence-band top lies 0.16 eV below r²SCAN's, and its conduction-band bottom 0.14 eV above r²SCAN's, whose gap is 0.92 eV with the supercell's settings. The chemical potentials are bounded by the crystal's competing phases, calculated in our DFT code with r²SCAN at 0 K. Any lower form of its own formula is ignored.", "p-type limit: −0.49 eV, counted from the valence-band top into the gap, and so inside the band. Only with the Fermi level there would the Ge vacancy (2+) and As on Ge (+) cost nothing. This is in the growth that favours p-type doping most, with chemical potentials, counted from the elements at 0 K, of −2.39 eV for Ca, 0.00 eV for Ge and −0.30 eV for As, in equilibrium with elemental Ge.", "In that growth, with the Fermi level at the valence-band top, the formation energies, in the order in which the donors would pin it, are 0.98 eV for the Ge vacancy (2+), 0.49 eV for As on Ge (+), 2.60 eV for interstitial Ge (4+), 2.05 eV for interstitial Ge (3+, spin 1/2), 3.07 eV for the Ge₂ vacancy (4+), 0.94 eV for the As vacancy (+), 2.85 eV for interstitial As (3+), 1.90 eV for interstitial Ge (2+), 3.20 eV for the Ge₂ vacancy (3+, spin 1/2), 1.19 eV for As on Ca (+), 2.43 eV for interstitial As (2+, spin 1/2), 3.72 eV for Ca on As (3+), 2.78 eV for interstitial Ca (2+), 2.98 eV for the Ge₂ vacancy (2+), 1.60 eV for Ge on As (+), 3.57 eV for Ca on As (2+, spin 1/2), 1.93 eV for the Ge vacancy (+, spin 1/2), 2.20 eV for interstitial As (+), 2.41 eV for interstitial Ge (+, spin 1/2), 3.53 eV for interstitial Ca (+, spin 1/2), 3.60 eV for Ca on As (+) and 3.64 eV for the Ge₂ vacancy (+, spin 1/2). Where a defect costs more at a greater charge, by these energies it never takes that charge with the Fermi level in the gap. Around the Ge vacancy (2+), one As atom nearby moves 2.2 Å, into the empty site, and then has 2 As at 2.44 to 2.47 Å and 1 Ge at 2.48 Å.", "n-type limit: −0.14 eV, counted from the conduction-band bottom into the gap, and so inside the band. Only with the Fermi level there would the Ge vacancy (4−) and Ge on As (−) cost nothing. By HSE06's edges that is too near the edge to tell whether n-type doping is hindered. This is in the growth that favours n-type doping most, with chemical potentials, counted from the elements at 0 K, of −2.24 eV for Ca, 0.00 eV for Ge and −0.42 eV for As, in equilibrium with elemental Ge.", "In that growth, with the Fermi level at the conduction-band bottom, the formation energies, in the order in which the acceptors would pin it, are 0.56 eV for the Ge vacancy (4−), 0.14 eV for Ge on As (−), 0.69 eV for the Ge vacancy (3−, spin 1/2), 0.71 eV for the Ca vacancy (2−), 0.72 eV for Ca on Ge (2−), 2.66 eV for the Ge₂ vacancy (6−), 1.01 eV for the Ge vacancy (2−), 2.58 eV for the Ge₂ vacancy (5−, spin 1/2), 2.59 eV for the Ge₂ vacancy (4−, spin 1), 0.71 eV for the As vacancy (−), 1.67 eV for Ge on Ca (2−), 2.76 eV for As on Ca (3−), 0.95 eV for As on Ge (−), 3.08 eV for the Ge₂ vacancy (3−, spin 1/2), 1.09 eV for Ca on Ge (−, spin 1/2), 3.93 eV for interstitial As (3−), 2.77 eV for interstitial Ge (2−), 4.58 eV for Ca on As (3−), 1.58 eV for Ge on Ca (−, spin 1/2), 1.85 eV for the Ge vacancy (−, spin 1/2), 3.74 eV for the Ge₂ vacancy (2−, spin 2), 1.98 eV for As on Ca (−), 2.41 eV for interstitial As (−), 2.83 eV for interstitial Ge (−, spin 1/2), 3.16 eV for the Ge₂ vacancy (−, spin 1/2) and 4.00 eV for Ca on As (−). Where a defect costs more at a greater charge, by these energies it never takes that charge with the Fermi level in the gap. Around the Ge vacancy (4−), one Ge atom nearby moves 1.7 Å, to lie between two empty sites, and then has 3 As at 2.64 to 2.82 Å.", "The Ge vacancy (4+), the Ge vacancy (3+), the As vacancy (3+), the As vacancy (2+), Ca on Ge (2+), Ca on Ge (+), Ca on As (5+), Ca on As (4+), Ge on Ca (2+), Ge on Ca (+), Ge on As (3+), Ge on As (2+), As on Ca (3+), As on Ca (2+), As on Ge (3+) and As on Ge (2+) are left out, since each doesn't hold that charge here, and takes electrons from the valence band or from distant atoms. The As vacancy (3−), the As vacancy (2−), the Ge₂ vacancy (8−), the Ge₂ vacancy (7−), interstitial Ge (4−), interstitial Ge (3−), interstitial As (2−), Ca on Ge (4−), Ca on Ge (3−), Ca on As (2−), Ge on Ca (4−), Ge on Ca (3−), Ge on As (3−), Ge on As (2−), As on Ca (5−), As on Ca (2−), As on Ca (4−), As on Ge (3−) and As on Ge (2−) are left out, since each doesn't hold that charge here, and gives electrons to the conduction band or to distant atoms. Whether a defect holds a charge was tested only in PBEsol or r²SCAN, so a state that is left out might be held with the Fermi level between r²SCAN's band edge and HSE06's. Both limits lie beyond r²SCAN's own band edges, so such a state could pin the Fermi level sooner. A hole or an electron in a wide orbital that is made of a band's own states is taken to move with that band's edge from r²SCAN to HSE06. The formation energies above include that change, which is 0.14 eV for the Ge vacancy (+, spin 1/2), 0.16 eV for the Ge₂ vacancy (3+, spin 1/2), 0.32 eV for interstitial Ge (4+), 0.32 eV for interstitial As (3+), 0.16 eV for interstitial As (2+, spin 1/2), 0.32 eV for Ge on As (+), 0.28 eV for interstitial As (3−), 0.28 eV for Ca on As (3−), 0.28 eV for Ge on Ca (2−), 0.14 eV for Ge on Ca (−, spin 1/2) and 0.28 eV for As on Ca (3−).", "The remaining notes are on the crystal's structure and ground state.", "At its size, the gap in r²SCAN is typically 20 to 40% too narrow, by our tests, and can be under half the real one."]}, "run_times": {"this_property": ["Our DFT code, r²SCAN single point (36 atoms, 12 k-points): 30 s on 4 vCPUs (AMD EPYC).", "Our DFT code, HSE06 single point with band energies (36 atoms, 10 k-points, bands at 2 k-points): 5.3 min on 32 vCPUs (Intel Xeon).", "Our DFT code, r²SCAN single point with band energies (36 atoms, 24 k-points, bands at 4 k-points): 18 s on 16 vCPUs (AMD EPYC).", "Our DFT code, r²SCAN DFPT Γ-point phonons, permittivity and Born charges with their ground state (36 atoms, 24 k-points, 50-point k-mesh for the density and further k-points of its own for the field's response): 17 min on 16 vCPUs (Intel Xeon).", "pydefect, finite-size charge corrections, 305 runs: 2 to 5 s each on 4 vCPUs, summing to 13 min.", "Its runs, timed or not, include those on the perfect crystal, and any on an element, but not those behind its hull of competing phases."]}}